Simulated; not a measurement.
{"formula": "La5IrAu2", "space_group": "Pbam", "property": "Mössbauer parameters", "of": {"nucleus": "193Ir"}, "method": {"name": "r²SCAN", "program": "dft", "known_error": "These runs use's own PAW data, which differ from the ground state's."}, "notes": ["Spin–orbit coupling is left out, which can move the gradients at and beside Ir and Au. In our tests it moved some heavy elements' by next to nothing, and Bi's in Bi₂Se₃ by over half."], "caution": "The crystal's structure or ground state is in some doubt; see the notes after the results.", "values": {"sites": {"Ir": {"isomer_shift_mm_per_s": 3.75, "quadrupole_splitting_mm_per_s": -1.44, "Vzz_1e21_V_per_m2": -9.32, "asymmetry": 0.17, "Vzz_axis": "along a"}}}, "structure": {"cell": {"a": 9.201, "b": 12.354, "c": 4.241}, "sites": [["La", "2a", 0, 0, 0], ["La", "4g", 0.144, 0.296, 0], ["La", "4h", 0.1784, 0.5796, 0.5], ["Ir", "2c", 0, 0.5, 0], ["Au", "4h", 0.0734, 0.8242, 0.5]], "relaxed_in": "r²SCAN", "starting_structure": "a calculated one from the Alexandria database"}, "ground_state": {"method": "r²SCAN", "program": "dft", "energy_above_hull_meV_per_atom": 16, "magnetic_order": "none"}, "notes_on_the_results": {"notes": ["The parameters are for atoms at rest. Velocities are for the γ ray of 73 keV. The splitting has the sign of eQVzz, for the ground level's tabulated quadrupole moment Q of +751 mb (Stone, IAEA, INDC(NDS)-0833, 2021).", "By Löwdin's projections in the DFT code, Ir's d orbitals hold 8.04 electrons, and dxy + dx²−y² − (dxz + dyz)/2 − dz² is 0.00, with z along the axis of Vzz. These counts move charge from anions to cations, so they compare only between sites with like neighbours, and to about 0.03 electron. A positive imbalance makes Vzz more positive, but uneven p orbitals, which aren't counted, often outweigh it.", "The isomer shift is against Ir metal, from the density at the nucleus by a straight line that is fitted to the measured shifts of 7 sites. So few sites make the known error itself unsure, and five of them are complex ions, which we calculated in salts of our own choice.", "The remaining notes are on the crystal's structure and ground state.", "The crystal lies 16 meV per atom above another structure of this formula, one built by analogy with a form of La₅IrSb₂, in space group Pnma."]}, "run_times": {"this_property": ["r²SCAN single point with electric field gradients (16 atoms, 400 k-points): 3.8 min on 4 vCPUs (Intel Xeon).", "r²SCAN single point with electric field gradients on a coarser k-mesh as a check (16 atoms, 192 k-points): 3.0 min on 4 vCPUs (Intel Xeon).", "r²SCAN single point (16 atoms, 192 k-points): 33 s on 16 vCPUs (AMD EPYC).", "Together these used 36 vCPU-minutes."]}}